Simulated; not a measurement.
{"formula": "BaAg6Sn4", "space_group": "P-6m2", "property": "plasma frequency and Fermi velocity", "method": {"name": "r²SCAN", "program": "The DFT code and BoltzTraP2 26.3.1", "known_error": "In our tests on 28 metals, its plasma frequencies missed the measured ones by 13% in the median and were mostly too high, most of all in the magnets Fe and FeSn, at 1.7 and 2.6 times the measured."}, "notes": ["BoltzTraP2 interpolated the bands from 209 irreducible k-points. The sums over the Fermi surface are at 300 K, without spin–orbit coupling. The plasma frequency is Drude's, unscreened. All electrons are taken to have one mean free path λ, which isn't calculated. Correlations that make electrons heavier are left out.", "The remaining notes are on the crystal's structure and ground state.", "r²SCAN puts grey tin, the reference for Sn, about 0.1 eV per atom too far below white tin, the metal (against the real difference in Mehl et al., arXiv:2010.07168). So a metal's formation energy can be about 0.1 eV too high for each Sn atom, as our fit to measured intermetallics also finds, with a wide scatter. That changes its energy above the hull only where elemental Sn is a competing phase."], "structure": {"cell": {"a": 7.948, "c": 4.664}, "sites": [["Ba", "1a", 0, 0, 0], ["Ag", "3j", 0.5416, 0.4584, 0], ["Ag", "3k", 0.2097, 0.7903, 0.5], ["Sn", "1c", "1/3", "2/3", 0], ["Sn", "3k", 0.8013, 0.1987, 0.5]], "relaxed_in": "r²SCAN", "starting_structure": "a calculated one from the Alexandria database"}, "values": {"plasma_frequency_eV": 4.59, "rms_fermi_velocity_1e5_m_per_s": 6.7, "resistivity_times_mean_free_path_1e-16_ohm_m2": 17.1, "lowest_plasma_frequency_eV": 4.22, "highest_plasma_frequency_eV": 5.25, "resistivity_times_mean_free_path_along_best_axis_1e-16_ohm_m2": 13.6, "resistivity_times_mean_free_path_along_worst_axis_1e-16_ohm_m2": 19.6}, "ground_state": {"method": "r²SCAN", "program": "dft", "energy_above_hull_meV_per_atom": 88, "magnetic_order": "none"}, "notes_on_the_results": {"notes": ["The plasma frequency is 4.22 eV in the ab plane and 5.25 along c, with a root mean square of 4.59. On their own k-mesh, these sums have 0.42 states per eV and atom at the Fermi level.", "The resistivity times λ is 19.6 × 10⁻¹⁶ Ω m² in the ab plane and 13.6 along c, with a harmonic mean of 17.1."]}, "run_times": {"this_property": ["r²SCAN single point with band energies (11 atoms, 225 k-points, bands at 42 k-points): 30 s on 4 vCPUs (AMD EPYC).", "r²SCAN single point with band energies, 4 runs (11 atoms, 225 k-points): from 10 s (bands at 96 k-points) to 38 s (bands at 320 k-points) on 16 vCPUs, summing to 1.9 min.", "BoltzTraP2, band interpolation and Boltzmann transport, 3 runs (11 atoms, 7 bands): from 8 s (42 irreducible k-points) to 8 s (209 irreducible k-points) on 4 vCPUs (AMD EPYC), summing to 24 s.", "Together these used 35 vCPU-minutes."]}}